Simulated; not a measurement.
{"series": "A molecule breaks one of a surface atom's bonds (the etchant: HF; the proton's relay: NH₃; the surface: amorphous Si₃N₄ with 4.3 NH₂ and 4.3 NH per nm²; the site: 2; the atom's end groups: F; the atom's bonds to the solid: 3; the kind of bond: one to the solid)", "what_changes": "the bond", "about": "These values are gathered from the members' own records, and the series may have further members that aren't given here. A pair of members is compared in the methods that have both. The methods disagree on it if two put it in opposite orders, each by more than any stated margin, and it's otherwise too close to tell if one is within that margin. Signs are counted likewise. A percentage is null where the mean size is within the margin. Agreement between methods doesn't show that they're right.", "quantities": [{"quantity": "the adsorption energy, in eV", "methods_and_checks": ["Plane-wave PAW DFT on slabs in VASP 6.6.1, with no zero-point terms. A learned potential proposed the structures, r²SCAN+rVV10 converged them, and any other method is a single point on those. Where 17 saddles from the same search were set against experiments, mostly for small molecules on silicon and metals, r²SCAN+rVV10's energy from the gas was off by 0.38 eV on average (70% of their mean size), and too low in 16. Against seven measured activation energies of eliminations from silanes, halodisilanes and germanes in the gas, r²SCAN+rVV10 with zero-point terms was off by 0.18 eV on average (8%), and missed our mark on the changes between like reactions (0.28 eV off, or about 100% of their mean size). On those molecules ωB97M-V (7%) and CCSD(T) (5%) met our marks. The highest step of one atom's removal didn't predict the measured activation energies of eight whole etches of Si and SiO₂, and missed our mark. Three of those, all by halogens or their atoms, had a stage for which no path to a stable product was found, and the other five were off by 0.8 eV on average (about 80%). These checks, and any counts of repeated searches, are from calculations in our DFT code, another code. The quickest 26 of 28 steps that were searched afresh in both codes had the same sort of outcome, though in one a search found only a part of the path. Their r²SCAN+rVV10 barriers and other energies differed by a mean 0.018 eV (under 2%), and by at most 0.05 eV but for two reaction energies (0.13 and 0.28 eV), whose searches probably found different products. The other 2 weren't compared. RPBE has no dispersion term, so can put a state that dispersion binds, as it does a large adsorbed molecule, far too high. The methods' agreement is therefore also counted without it."], "members": [{"member": "to *N (a back bond)", "note": "Its own record lists a doubt.", "r²SCAN+rVV10": -1.54, "HSE06-D3(BJ)": -1.42, "rev-vdW-DF2": -1.47, "RPBE": -0.78}, {"member": "to *NH (a back bond)", "note": "Its own record lists a doubt. Its path starts with one bond already parted, for which no saddle was located. In its adsorbed complex a proton is shared or has passed to a base. Its path starts after some of the surface's atoms have changed their bonds, whose barrier wasn't calculated.", "r²SCAN+rVV10": -1.61, "HSE06-D3(BJ)": -1.54, "rev-vdW-DF2": -1.57, "RPBE": -0.85}], "agreement": {"margin": 0.03, "all methods but RPBE": {"on_each_member's_sign": {"agree": 2, "disagree": 0}, "on_each_pair's_order": {"agree": 1, "disagree": 0}}, "all methods": {"on_each_member's_sign": {"agree": 2, "disagree": 0}, "on_each_pair's_order": {"agree": 1, "disagree": 0}}, "HSE06-D3(BJ) against r²SCAN+rVV10": {"on_each_member's_sign": {"agree": 2, "disagree": 0}, "on_each_pair's_order": {"agree": 1, "disagree": 0}, "mean_difference": 0.095, "mean_absolute_difference_as_percent_of_the_mean_size": 6.0, "mean_absolute_difference_in_changes_between_members_as_percent_of_their_mean_size": 71.4}, "rev-vdW-DF2 against r²SCAN+rVV10": {"on_each_member's_sign": {"agree": 2, "disagree": 0}, "on_each_pair's_order": {"agree": 1, "disagree": 0}, "mean_difference": 0.055, "mean_absolute_difference_as_percent_of_the_mean_size": 3.5, "mean_absolute_difference_in_changes_between_members_as_percent_of_their_mean_size": 42.9}, "RPBE against r²SCAN+rVV10": {"on_each_member's_sign": {"agree": 2, "disagree": 0}, "on_each_pair's_order": {"agree": 1, "disagree": 0}, "mean_difference": 0.76, "mean_absolute_difference_as_percent_of_the_mean_size": 48.3, "mean_absolute_difference_in_changes_between_members_as_percent_of_their_mean_size": 0.0}}}, {"quantity": "the reaction energy, in eV", "methods_and_checks": ["Plane-wave PAW DFT on slabs in VASP 6.6.1, with no zero-point terms. A learned potential proposed the structures, r²SCAN+rVV10 converged them, and any other method is a single point on those. Where 17 saddles from the same search were set against experiments, mostly for small molecules on silicon and metals, r²SCAN+rVV10's energy from the gas was off by 0.38 eV on average (70% of their mean size), and too low in 16. Against seven measured activation energies of eliminations from silanes, halodisilanes and germanes in the gas, r²SCAN+rVV10 with zero-point terms was off by 0.18 eV on average (8%), and missed our mark on the changes between like reactions (0.28 eV off, or about 100% of their mean size). On those molecules ωB97M-V (7%) and CCSD(T) (5%) met our marks. The highest step of one atom's removal didn't predict the measured activation energies of eight whole etches of Si and SiO₂, and missed our mark. Three of those, all by halogens or their atoms, had a stage for which no path to a stable product was found, and the other five were off by 0.8 eV on average (about 80%). These checks, and any counts of repeated searches, are from calculations in our DFT code, another code. The quickest 26 of 28 steps that were searched afresh in both codes had the same sort of outcome, though in one a search found only a part of the path. Their r²SCAN+rVV10 barriers and other energies differed by a mean 0.018 eV (under 2%), and by at most 0.05 eV but for two reaction energies (0.13 and 0.28 eV), whose searches probably found different products. The other 2 weren't compared. RPBE has no dispersion term, so can put a state that dispersion binds, as it does a large adsorbed molecule, far too high. The methods' agreement is therefore also counted without it."], "members": [{"member": "to *N (a back bond)", "note": "Its own record lists a doubt. It's to the lowest product found, which is at another bond or site than the path. The path's own is -1.39 eV in r²SCAN+rVV10.", "r²SCAN+rVV10": -2.25, "HSE06-D3(BJ)": -2.11, "rev-vdW-DF2": -1.9, "RPBE": -1.71}, {"member": "to *NH (a back bond)", "note": "Its own record lists a doubt. In its adsorbed complex a proton is shared or has passed to a base. Its path starts after some of the surface's atoms have changed their bonds, whose barrier wasn't calculated. It's to the lowest product found. The path's own is +1.15 eV in r²SCAN+rVV10. The lowest product also has N54–Si62 formed, which its energy includes. ", "r²SCAN+rVV10": 1.04, "HSE06-D3(BJ)": 1.23, "rev-vdW-DF2": 1.08, "RPBE": 1.63}], "agreement": {"margin": 0.03, "all methods but RPBE": {"on_each_member's_sign": {"agree": 2, "disagree": 0}, "on_each_pair's_order": {"agree": 1, "disagree": 0}}, "all methods": {"on_each_member's_sign": {"agree": 2, "disagree": 0}, "on_each_pair's_order": {"agree": 1, "disagree": 0}}, "HSE06-D3(BJ) against r²SCAN+rVV10": {"on_each_member's_sign": {"agree": 2, "disagree": 0}, "on_each_pair's_order": {"agree": 1, "disagree": 0}, "mean_difference": 0.165, "mean_absolute_difference_as_percent_of_the_mean_size": 10.0, "mean_absolute_difference_in_changes_between_members_as_percent_of_their_mean_size": 1.5}, "rev-vdW-DF2 against r²SCAN+rVV10": {"on_each_member's_sign": {"agree": 2, "disagree": 0}, "on_each_pair's_order": {"agree": 1, "disagree": 0}, "mean_difference": 0.195, "mean_absolute_difference_as_percent_of_the_mean_size": 11.9, "mean_absolute_difference_in_changes_between_members_as_percent_of_their_mean_size": 9.4}, "RPBE against r²SCAN+rVV10": {"on_each_member's_sign": {"agree": 2, "disagree": 0}, "on_each_pair's_order": {"agree": 1, "disagree": 0}, "mean_difference": 0.565, "mean_absolute_difference_as_percent_of_the_mean_size": 34.3, "mean_absolute_difference_in_changes_between_members_as_percent_of_their_mean_size": 1.5}}}]}